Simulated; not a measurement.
{"fragment": "(CH3)2NNH2", "formula": "C2H8N2", "covered_by": "CH2CHCH2*, 3 in the cell, or 2.9 a nm²", "face": "Ir(111)", "about": "Part of a network of reactions for the thermal atomic layer deposition of Ir on itself. The slab was cut from the crystal at rev-vdW-DF2's lattice (a = 3.859 Å), and is 11.1 Å thick, with its lowest 67% of atoms held. In rev-vdW-DF2's tests of this slab with Cl, CO and an adatom, a finer k-mesh than the energies' moved an energy of adsorption by up to 0.02 eV (1.0%), a wider cell (where the site was the same) by 0.05 eV (2.3%), and more held layers by 0.06 eV (2.9%), where the percentages are of those energies' mean size.", "method": "Plane-wave PAW DFT in our DFT code. rev-vdW-DF2 made the structures and vibrations, from starts that learned potentials proposed, and r²SCAN+rVV10, optB88-vdW and RPBE are single points on those structures. optB88-vdW is close kin to rev-vdW-DF2, so their agreement shows little. RPBE has no dispersion, so it binds large fragments too weakly, to the slab and to each other. A star marks what is adsorbed. Energies are electronic, with no zero-point energy unless they say so. PET-MAD ran with D3 dispersion. The slab is Ir96, with its lowest 64 atoms held, in a cell of 1.03 nm² by 27.5 Å, with a dipole correction. Its k-mesh is 2×2 shifted for structures and 3×3 shifted for energies, which are extrapolated from a Gaussian smearing of 0.2 eV. Each energy had a search for lower electronic states. rev-vdW-DF2's also tested for a magnet, and the other methods have spin only where it found one. In a bond or a structure the slab's atoms are marked (s) and the layer's (l), and z is from the slab's highest atom under the layer alone. Atoms count as bonded within 1.22 times the sum of their covalent radii plus 0.1 Å, and hollows of different stacking aren't told apart. Wavenumbers are with the slab held still, so by the reduced mass the stretch of a bond to one of its atoms is too low, by up to about half where that atom is much the lighter. The layer is held still too, so the stretch of a heavy atom's bond to one of its light atoms can be several times too low. The layer's copies are spectators, and whatever the equation names is added to them. Every structure has that same count, which stay whole on the slab but are arranged anew, and its energy is taken against the layer alone, as its own search arranged it, which needn't be the lowest way. What is added can squeeze the spectators into the rest of a small cell, which can cost more than on a wide face at this coverage. Only a metal atom that is added, bare or in a complex, may bond to spectators, and not if one of its ligands is their like. Any other bond to one counts as another species, and so as another step. Whether such a layer would form, or last at a process's temperature, isn't tested here.", "the_layer_alone_in_rev-vdW-DF2": {"copies_by_their_bonds": {"C to 1 Ir (×3)": 3}}, "known_errors": ["Against 9 binding energies of H, O and small molecules on Ru, Rh and Ir, derived from measurements, the mean absolute error was 0.33 eV (29% of the mean size) in rev-vdW-DF2, 0.49 (43%) in r²SCAN+rVV10, 0.33 (29%) in optB88-vdW and 0.29 (25%) in RPBE. In rev-vdW-DF2, all of them were too strong. RPBE's error is mostly that of NH₃ and two alkanes, which it binds too weakly or not at all. In rev-vdW-DF2, 7 differences between them of over 0.2 eV (0.61 on average) were 25% off, and 100% had the right sign. So rev-vdW-DF2 missed our pass mark (0.2 eV and 25%, with differences under 50% off and 85% right in sign). Trends between faces are barely tested. No measured case had a halogen, a precursor or a large ligand, or was on Mo or a compound.", "That check is of clean faces. Among spectators only two values were checked, water's binding among O on Ru and CO's barrier to burning among O on Rh (with 0.44 of a layer, against the measured 0.5), and the mean absolute error was 0.18 eV (20% of the mean size) in rev-vdW-DF2, 0.33 (37%) in r²SCAN+rVV10, 0.18 (21%) in optB88-vdW and 0.27 (30%) in RPBE. These are too few for a pass.", "A lower arrangement may exist. A fragment that is no step's reactant has seldom had such a start.", "Of 161 random states and tops on covered faces, a search twice as long from another seed found one lower by over 0.1 eV for 29 (18%), by 1.12 eV at most, and only a higher one for 25. It found one for 1 of the 2 that had none.", "In 14 random cases with no spin in the narrower cells, VASP's r²SCAN+rVV10 gave the saddles' heights over their two ends within 0.008 eV of this program's on average (1.0% of their mean size), and 0.04 eV at worst."], "search": "The learned potential PET-MAD relaxed 72 starts, and then 32 changes to the lowest. Another learned potential relaxed the lowest again. DFT relaxed 5 of the proposed structures.", "reaction": "(CH3)2NNH2(g) → (CH3)2NNH2*", "its_energy_eV": {"covered": {"rev-vdW-DF2": -1.1, "r²SCAN+rVV10": -1.37, "optB88-vdW": -1.06, "signs": "differ, but only by RPBE's"}, "clean": {"rev-vdW-DF2": -1.85, "r²SCAN+rVV10": -2.19, "optB88-vdW": -1.83, "RPBE": -0.47}}, "rise_from_the_clean_face_eV": {"rev-vdW-DF2": 0.74, "r²SCAN+rVV10": 0.82, "optB88-vdW": 0.77, "signs": "agree"}, "in_rev-vdW-DF2": {"bonded": "N to 1 Ir (×2)", "bonded_on_the_clean_face": "N to 1 Ir (×2)", "bonds_to_the_slab_Å": {"N5–Ir(s)": [2.41], "N10–Ir(s)": [2.12]}, "own_bonds_Å": {"C1–N5": 1.47, "N5–C6": 1.47, "N5–N10": 1.48}, "bader_charge_e": 0.26, "bader_charges_e": {"C1": 0.28, "N5": -0.62, "C6": 0.28, "N10": -0.66}, "work_function_eV": {"the_layer_alone": 4.14, "with_it": 3.46}, "wavenumbers_cm-1": "89 111 124 191 219 271 287 361 414 429 543 599 745 906 982 1065 1085 1091 1157 1190 1285 1364 1386 1398 1413 1425 1436 1524 2862 2893 2927 2980 3040 3052 3238 3319", "to_the_nearest_spectators_Å": ["H8–H(l) 1.86", "H12–H(l) 1.89", "H2–H(l) 2.12"], "structure_Å": "C1 0.00 0.00 2.95; H2 0.73 0.63 2.42; H3 0.42 -1.01 3.06; H4 -0.24 0.43 3.94; N5 -1.21 -0.10 2.12; C6 -2.26 -0.87 2.81; H7 -2.52 -0.39 3.77; H8 -1.89 -1.88 3.00; H9 -3.14 -0.94 2.15; N10 -1.75 1.26 1.87; H11 -2.56 1.43 2.49; H12 -1.01 1.95 2.10; Ir(s) -0.79 -0.75 -0.16; Ir(s) -2.13 1.57 -0.19; H(l) -0.67 -3.08 2.25; H(l) -0.56 3.72 2.56; H(l) 2.58 1.65 2.42"}, "run_times": ["a search for a fragment's layers with the learned potential PET-MAD (152 atoms): 3,305 s on 16 vCPUs (AMD EPYC).", "anneals by molecular dynamics, and relaxations with a learned potential, and not DFT (120 atoms): 92 s on one shared H100.", "relaxations with a learned potential, and not DFT, 2 runs (120 to 132 atoms): 2 s each on one shared H100.", "rev-vdW-DF2 relaxation of a slab in our DFT code, 10 runs (120 to 132 atoms): 122 to 428 s each on 16 vCPUs (AMD EPYC, Intel Xeon).", "rev-vdW-DF2 single point on a slab in our DFT code, with a search for lower electronic states, 5 runs (120 to 132 atoms): 62 to 1,630 s each on 16 vCPUs (AMD EPYC, Intel Xeon).", "a search for a fragment's poses with the learned potential PET-MAD (108 atoms): 702 s on 16 vCPUs (AMD EPYC).", "a search for a fragment's poses among spectators with the learned potential PET-MAD (132 atoms): 608 s on 16 vCPUs (AMD EPYC).", "r²SCAN+rVV10 single point on a slab in our DFT code, with a search for lower electronic states, 2 runs (120 to 132 atoms): 289 to 332 s each on 16 vCPUs (AMD EPYC).", "optB88-vdW single point on a slab in our DFT code, with a search for lower electronic states, 2 runs (120 to 132 atoms): 81 to 312 s each on 16 vCPUs (AMD EPYC, Intel Xeon).", "RPBE single point on a slab in our DFT code, with a search for lower electronic states, 2 runs (120 to 132 atoms): 95 to 160 s each on 16 vCPUs (AMD EPYC).", "rev-vdW-DF2 force constants of an adsorbate by finite differences in our DFT code, 2 runs (132 atoms): 1,061 to 2,193 s each on 16 vCPUs (AMD EPYC, Intel Xeon)."]}